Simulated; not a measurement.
{"formula": "Fr3Mn2Br7", "space_group": "I4/mmm", "property": "band gap", "method": {"name": "HSE06, without phonons or spin–orbit coupling, but for the values that name the coupling", "program": "dft"}, "notes": ["Whether the gap is direct is judged in the zone of the magnetic cell, which is twice as large as the crystal's primitive cell and folds its bands.", "Excitations within a partly filled d shell can absorb light far below this gap.", "That is with the moments along c, and is only an estimate, since a magnet's band edges may be other states in the two methods.", "The remaining notes are on the crystal's structure and ground state.", "Nearly all the compounds of Fr from which the hull is built are copies of like elements' compounds, so a missing competing phase is likelier than usual.", "r²SCAN+U+rVV10 can choose the wrong magnetic order, or give one to a crystal that really has none."], "values": {"band_gap_eV": 4.34, "gap_type": "indirect", "least_direct_gap_eV": 4.56, "band_gap_with_spin_orbit_eV": 4.27, "sizes_of_the_largest_moments_within_atomic_spheres_μB": {"Mn": 4.53}}, "structure": {"cell": {"a": 5.416, "c": 28.602}, "sites": [["Fr", "2a", 0, 0, 0], ["Fr", "4e", 0, 0, 0.1826], ["Mn", "4e", 0, 0, 0.4042], ["Br", "2b", 0, 0, 0.5], ["Br", "4e", 0, 0, 0.3113], ["Br", "8g", 0, 0.5, 0.0932]], "relaxed_in": "r²SCAN+U+rVV10 (U = 1.7 eV on Mn)", "starting_structure": "a guess, made by putting other elements into another crystal's structure, with its cell estimated from like compounds, by learned potentials and a fit to DFT's volumes"}, "ground_state": {"method": "r²SCAN+U+rVV10", "program": "dft", "energy_above_hull_meV_per_atom": 20, "band_gap_eV": 3.75, "band_gap_with_spin_orbit_eV": 3.68, "magnetic_order": "antiferromagnetic"}, "notes_on_the_results": {"notes": ["The gap with spin–orbit coupling is HSE06's, less the 0.07 eV that the coupling takes from the gap in r²SCAN+U+rVV10 on this structure."], "on_the_method": {"known_error": "We have no test on such salts of divalent manganese, and in our tests on ten ionic halides without moments, to which it gave 4 to 6 eV, HSE06 was 1.1 to 2.6 eV narrower than the measured band gap."}}, "run_times": {"this_property": ["HSE06 single point with band energies (24 atoms, 9 k-points, bands at 3 k-points, spin-polarised): 79 s on 32 vCPUs (Intel Xeon)."]}}